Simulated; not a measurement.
{"material": "amorphous Nb₂Ti₂O₉ on GaN", "family": "amorphous insulators on GaN and silicon carbide", "design": {"channel": "GaN", "host": "Ti", "guest": "Nb", "share": 0.5, "nitrogen": 0}, "what": "one cell of amorphous Nb₂Ti₂O₉", "formula": "Nb16Ti16O72", "method": "Quenched from the melt with the learned potential PET-MAD, which also gave the vibrations, and relaxed with its cell in r²SCAN (our DFT code). The gap with vibrations is from one snapshot, so its difference from the gap at rest is noisy. A gap is at Γ. It passes over one filled level for every 20 anions, and up to as many empty ones that are spread over fewer than ten atoms. The optical permittivity is from r²SCAN in VASP.", "check_against_measurements": {"summary": "Barriers for holes were compared with 18 photoemission values from three groups, mostly of simple oxides on GaN. A change of insulator within one group's values was 0.63 eV off, against 1.03 eV for predicting no change, but among the metal oxides alone it was hardly better than predicting no change. Barriers for electrons failed the same check (1.6 eV off, no better than no change), and oxynitrides, the interface's own dipole and the other properties are unchecked.", "properties": {"barrier for holes": {"bar": "missed, with an error in a change of 0.63 eV, where 0.5 was allowed and predicting no change gives 1.03", "least_change_taken_as_resolved": "0.65 eV"}}, "failed": {"barrier for electrons": "an error in a change of 1.63 eV, against a bar of 0.50 and 1.60 for predicting no change"}}, "known_limit": "Against 12 measured cases on GaN and SiC, ten of this method's conduction edges were within about 0.8 eV, as often high as low. MgO's was about 3 eV too low, and that of an oxide of Al and Ti 1.5 eV too high. So a change in the barrier for electrons between insulators was no better than predicting none.", "caveats": ["By our own rule, a cell is partly crystallised if its cations' strongest Bragg peak is over half a perfect crystal's. Glassy ones have 0.15 to 0.4 of it, and some lie between.", "The hybrid's gaps of these glasses can miss those of real films by about 2 eV either way. Silica's is 9.9 eV against a measured 8.9 (Afanas'ev and Stesmans, 2000), and MgO's barriers on GaN are 2.3 eV for holes and 0.1 for electrons, against a measured 1.2 and 2.8 (Supardan and colleagues, 2019)."], "quench_ps": 13.8, "partly_crystallised": false, "density_g_cm3": 3.282, "optical_permittivity_zz": 3.899, "gap_ev": {"r2scan": 3.395, "hse06": 4.519, "dielectric_dependent_pbe0": 5.343, "dielectric_dependent_pbe0_with_vibrations": 5.081}, "cations": {"Nb": {"anions_around": 5.438, "median_bond_angstrom": 1.939}, "Ti": {"anions_around": 5.375, "median_bond_angstrom": 1.902}}, "largest_force_left_ev_angstrom": 0.048, "structure_from_learned_potential": {"lattice_angstrom": [[12.018, 0.0, 0.0], [0.0, 12.018, 0.0], [0.0, 0.0, 12.018]], "sites_fractional": [["O", 0.9789, 0.6309, 0.6614], ["O", 0.6832, 0.205, 0.205], ["Ti", 0.6208, 0.8434, 0.8957], ["O", 0.5531, 0.5582, 0.988], ["Nb", 0.0104, 0.8655, 0.1472], ["O", 0.1088, 0.8178, 0.265], ["O", 0.879, 0.2834, 0.7797], ["O", 0.8886, 0.768, 0.1347], ["O", 0.4058, 0.4639, 0.3511], ["O", 0.1705, 0.1264, 0.2549], ["O", 0.8405, 0.4782, 0.6041], ["O", 0.7909, 0.1421, 0.0261], ["Ti", 0.958, 0.4623, 0.9627], ["O", 0.6349, 0.3531, 0.0217], ["O", 0.1791, 0.8304, 0.5416], ["Ti", 0.5242, 0.2793, 0.6862], ["Nb", 0.8737, 0.1723, 0.8982], ["O", 0.4804, 0.6938, 0.3908], ["Ti", 0.5022, 0.3106, 0.9423], ["O", 0.5574, 0.7273, 0.8277], ["Ti", 0.9988, 0.6458, 0.8124], ["O", 0.2414, 0.5147, 0.0675], ["Nb", 0.7272, 0.477, 0.3286], ["Nb", 0.7968, 0.4128, 0.7313], ["O", 0.0114, 0.1571, 0.9821], ["Ti", 0.8691, 0.8899, 0.7225], ["O", 0.9332, 0.2124, 0.207], ["O", 0.669, 0.3335, 0.693], ["O", 0.1756, 0.8959, 0.8353], ["O", 0.4175, 0.9874, 0.5303], ["O", 0.6783, 0.3428, 0.3916], ["O", 0.7955, 0.0067, 0.641], ["O", 0.3211, 0.8045, 0.7156], ["Nb", 0.8115, 0.2601, 0.134], ["O", 0.4857, 0.335, 0.5463], ["O", 0.4177, 0.6304, 0.1574], ["Ti", 0.8479, 0.701, 0.002], ["Nb", 0.3222, 0.1623, 0.2561], ["O", 0.3647, 0.6314, 0.8901], ["O", 0.5609, 0.4234, 0.2073], ["O", 0.4795, 0.2397, 0.3057], ["Nb", 0.4879, 0.5798, 0.2883], ["Nb", 0.2237, 0.3618, 0.0328], ["O", 0.3119, 0.1737, 0.4176], ["Nb", 0.3852, 0.9581, 0.0347], ["O", 0.2726, 0.2668, 0.9107], ["O", 0.6982, 0.5305, 0.7952], ["Nb", 0.6708, 0.045, 0.7215], ["O", 0.524, 0.7972, 0.5859], ["O", 0.5761, 0.1429, 0.6379], ["O", 0.374, 0.0313, 0.1805], ["O", 0.5294, 0.9145, 0.0036], ["Ti", 0.5609, 0.6633, 0.5271], ["Ti", 0.6576, 0.5027, 0.0827], ["O", 0.9741, 0.0078, 0.1713], ["O", 0.5915, 0.52, 0.4201], ["O", 0.9885, 0.6142, 0.9785], ["O", 0.9202, 0.4973, 0.8203], ["O", 0.709, 0.6647, 0.5355], ["Ti", 0.3123, 0.1567, 0.8146], ["O", 0.875, 0.3318, 0.9963], ["O", 0.3089, 0.8293, 0.9953], ["O", 0.7902, 0.5583, 0.0238], ["Ti", 0.2692, 0.7559, 0.8538], ["Nb", 0.3207, 0.1067, 0.5579], ["O", 0.8447, 0.7873, 0.624], ["O", 0.175, 0.0532, 0.5678], ["O", 0.0227, 0.9151, 0.6853], ["O", 0.3215, 0.0132, 0.7089], ["O", 0.1601, 0.1052, 0.8088], ["Ti", 0.5195, 0.364, 0.4069], ["O", 0.3983, 0.4055, 0.0077], ["Nb", 0.0884, 0.0164, 0.9162], ["Nb", 0.8675, 0.6404, 0.5477], ["O", 0.8386, 0.5452, 0.4038], ["Nb", 0.0697, 0.8266, 0.4224], ["O", 0.5005, 0.4134, 0.808], ["Nb", 0.1754, 0.9255, 0.6707], ["O", 0.7156, 0.7711, 0.9854], ["O", 0.9886, 0.9427, 0.4287], ["O", 0.5392, 0.9489, 0.7609], ["Ti", 0.383, 0.5609, 0.0247], ["O", 0.9314, 0.0273, 0.85], ["O", 0.4883, 0.2045, 0.0546], ["Ti", 0.0672, 0.1471, 0.1429], ["O", 0.3446, 0.2204, 0.6687], ["O", 0.1663, 0.0475, 0.048], ["O", 0.1471, 0.6773, 0.8232], ["O", 0.9008, 0.7568, 0.8474], ["O", 0.7863, 0.4154, 0.1913], ["O", 0.971, 0.7068, 0.4476], ["O", 0.7223, 0.1372, 0.8277], ["Nb", 0.5488, 0.5681, 0.8019], ["O", 0.5134, 0.5818, 0.6514], ["O", 0.3113, 0.2828, 0.1661], ["Ti", 0.4393, 0.8966, 0.658], ["O", 0.0511, 0.8689, 0.0015], ["O", 0.1144, 0.2911, 0.1193], ["O", 0.7347, 0.9082, 0.8128], ["O", 0.3587, 0.0515, 0.9218], ["O", 0.4793, 0.2082, 0.8268], ["O", 0.6525, 0.5948, 0.225], ["Ti", 0.5536, 0.2714, 0.1723], ["O", 0.0944, 0.41, 0.9436]]}, "structure_after_r2scan": {"lattice_angstrom": [[12.205, 0.129, -0.223], [0.129, 11.846, -0.094], [-0.223, -0.094, 11.918]], "sites_fractional": [["O", 0.9776, 0.6198, 0.668], ["O", 0.6932, 0.1987, 0.2103], ["Ti", 0.6224, 0.8491, 0.8917], ["O", 0.5513, 0.5556, 0.9917], ["Nb", 0.021, 0.8639, 0.1461], ["O", 0.1132, 0.8044, 0.2669], ["O", 0.8675, 0.2803, 0.7826], ["O", 0.8948, 0.7765, 0.1297], ["O", 0.4077, 0.4697, 0.3467], ["O", 0.1793, 0.1348, 0.2521], ["O", 0.8237, 0.4821, 0.6115], ["O", 0.7959, 0.1357, 0.0287], ["Ti", 0.9581, 0.4554, 0.9651], ["O", 0.6373, 0.3478, 0.0266], ["O", 0.1735, 0.8343, 0.5438], ["Ti", 0.5154, 0.2847, 0.6879], ["Nb", 0.8698, 0.17, 0.8984], ["O", 0.4849, 0.7014, 0.39], ["Ti", 0.5046, 0.3082, 0.9457], ["O", 0.5544, 0.7315, 0.8284], ["Ti", 0.0013, 0.6409, 0.8214], ["O", 0.2419, 0.5212, 0.0523], ["Nb", 0.7236, 0.4725, 0.3349], ["Nb", 0.7834, 0.4155, 0.7363], ["O", 0.0112, 0.1578, 0.9781], ["Ti", 0.868, 0.9018, 0.7203], ["O", 0.9408, 0.2172, 0.2108], ["O", 0.6593, 0.331, 0.6939], ["O", 0.1783, 0.8923, 0.8293], ["O", 0.409, 0.9794, 0.5305], ["O", 0.6736, 0.338, 0.3943], ["O", 0.7906, 0.0152, 0.6405], ["O", 0.327, 0.7995, 0.7154], ["Nb", 0.8145, 0.2562, 0.1376], ["O", 0.4782, 0.34, 0.546], ["O", 0.4166, 0.6333, 0.1545], ["Ti", 0.8488, 0.7009, 0.0016], ["Nb", 0.3292, 0.1657, 0.2519], ["O", 0.3746, 0.6211, 0.8761], ["O", 0.5615, 0.4241, 0.2102], ["O", 0.4813, 0.2409, 0.3034], ["Nb", 0.4903, 0.5841, 0.2862], ["Nb", 0.2232, 0.3633, 0.0282], ["O", 0.3217, 0.1756, 0.4148], ["Nb", 0.3935, 0.9548, 0.0341], ["O", 0.2651, 0.2654, 0.9072], ["O", 0.6858, 0.5265, 0.8064], ["Nb", 0.6638, 0.048, 0.7194], ["O", 0.5311, 0.802, 0.5926], ["O", 0.5615, 0.1399, 0.6365], ["O", 0.378, 0.0287, 0.1794], ["O", 0.537, 0.9184, 0.0055], ["Ti", 0.5661, 0.6681, 0.5278], ["Ti", 0.6607, 0.5038, 0.0863], ["O", 0.992, 0.0105, 0.1694], ["O", 0.5916, 0.5213, 0.424], ["O", 0.989, 0.6082, 0.9867], ["O", 0.9101, 0.4964, 0.8257], ["O", 0.7116, 0.6698, 0.5367], ["Ti", 0.3125, 0.1546, 0.8113], ["O", 0.8718, 0.3287, 0.0001], ["O", 0.3209, 0.8227, 0.9893], ["O", 0.7882, 0.5605, 0.0307], ["Ti", 0.2702, 0.7542, 0.8482], ["Nb", 0.3199, 0.1082, 0.5548], ["O", 0.855, 0.7906, 0.6219], ["O", 0.1754, 0.0633, 0.5609], ["O", 0.0198, 0.9296, 0.6811], ["O", 0.321, 0.0159, 0.7094], ["O", 0.157, 0.0977, 0.8012], ["Ti", 0.5177, 0.3681, 0.4086], ["O", 0.3971, 0.403, 0.0057], ["Nb", 0.0905, 0.0156, 0.9151], ["Nb", 0.8696, 0.6392, 0.5519], ["O", 0.8378, 0.5362, 0.41], ["Nb", 0.0671, 0.8135, 0.4211], ["O", 0.4948, 0.4108, 0.806], ["Nb", 0.1679, 0.9377, 0.6686], ["O", 0.7197, 0.7761, 0.9813], ["O", 0.9819, 0.9289, 0.4164], ["O", 0.537, 0.9547, 0.7669], ["Ti", 0.3838, 0.5603, 0.019], ["O", 0.929, 0.0216, 0.8506], ["O", 0.4909, 0.2031, 0.0593], ["Ti", 0.0723, 0.1558, 0.1413], ["O", 0.3398, 0.2245, 0.6683], ["O", 0.1716, 0.0568, 0.0427], ["O", 0.149, 0.6715, 0.8288], ["O", 0.9045, 0.754, 0.8519], ["O", 0.7821, 0.4125, 0.1959], ["O", 0.9739, 0.6933, 0.4503], ["O", 0.7137, 0.1389, 0.8311], ["Nb", 0.5357, 0.571, 0.8023], ["O", 0.514, 0.5837, 0.6486], ["O", 0.309, 0.286, 0.1598], ["Ti", 0.4366, 0.8952, 0.6626], ["O", 0.0665, 0.8672, 0.002], ["O", 0.1129, 0.3017, 0.1164], ["O", 0.7335, 0.9066, 0.8034], ["O", 0.3585, 0.0507, 0.9241], ["O", 0.4744, 0.2053, 0.83], ["O", 0.6513, 0.5956, 0.2286], ["Ti", 0.5638, 0.2682, 0.1772], ["O", 0.0914, 0.4074, 0.9341]]}, "run_times": ["r²SCAN and HSE06 on the channel's crystal in our DFT code (4 atoms): 11 s on 16 vCPUs (Intel Xeon).", "melt, quench and vibrations of the glass with PET-MAD, 6 runs (104 atoms): 1,582 to 1,771 s each on 4 vCPUs (AMD EPYC).", "r²SCAN relaxation of the glass in our DFT code, 6 runs (104 atoms): 267 to 966 s each on 16 vCPUs (AMD EPYC, Intel Xeon).", "levels of the glass in our DFT code, once with HSE06 and twice with dielectric-dependent PBE0, 6 runs (104 atoms): 393 to 732 s each on 16 vCPUs (AMD EPYC, Intel Xeon).", "melt and quench of the insulator on the channel with PET-MAD, 10 runs (281 atoms): 869 to 2,009 s each on 16 vCPUs (AMD EPYC, Intel Xeon).", "r²SCAN relaxation of the stack in our DFT code, 10 runs (371 atoms): 467 to 696 s each on 16 vCPUs (AMD EPYC, Intel Xeon)."]}